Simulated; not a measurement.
{"formula": "Ag2CoI4", "space_group": "I-42m", "property": "relaxed structure and formation energy", "method": {"name": "r²SCAN+U+rVV10 (U = 2.3 eV on Co)", "program": "our DFT code", "known_error": "On oxides and halides with a U in our tests, it missed measured formation enthalpies by 0.03 eV per atom and volumes by 2% on average. Its competing phases and elements may have used any of our builds. Put on one zero, their energies agreed within 0.13 meV per atom in nine of ten, but about one magnetic run in fifty ended in another state."}, "notes": ["A learned potential took the relaxation's first steps, and DFT finished it. No distortion of lower symmetry was looked for, except any that an order of spins or orbitals brings, so the crystal may be unstable against one.", "The values with spin–orbit coupling rest on a further run, with no atom moved and the spins started along c. All the others leave it out. In our tests on six compounds, our DFT code and VASP differed by 0.01 eV per atom on average in the coupling's effect on the formation energy.", "The hull is built from a list of measured and predicted phases of these elements, in the same method. Most of those were relaxed by a learned potential and then loosely by DFT, which in a few left the potential's cell as it was.", "The energies of the metals with a U, and of O₂, F₂ and Cl₂, each have a shift that is fitted to measured formation enthalpies.", "The formation energy is relative to fcc Ag, Co's fitted energy and solid I₂.", "Our list of phases has no other structure of this formula, so none was compared.", "Its gap is called direct or indirect in the zone of the magnetic cell, which is twice as large as the crystal's primitive cell and folds its bands.", "In our tests on five chlorides and bromides, the gap in r²SCAN with a U was up to 1.5 eV too narrow.", "With spin–orbit coupling a gap in r²SCAN+U+rVV10 is usually too narrow, so it needn't be nearer the real one than the gap without.", "r²SCAN+U+rVV10 can choose the wrong magnetic order, or give one to a crystal that really has none."], "caution": "Some of these results are doubtful; see the notes after them.", "structure": {"cell": {"a": 6.392, "c": 12.023}, "sites": [["Ag", "4d", 0, 0.5, 0.25], ["Co", "2a", 0, 0, 0], ["I", "8i", 0.2494, 0.2494, 0.1105]], "relaxed_in": "r²SCAN+U+rVV10 (U = 2.3 eV on Co)", "before_relaxation": {"source": "a calculated one, made by putting other elements into a structure from the Materials Project or the Crystallography Open Database and relaxing it with the learned potential PET-OMat", "space_group": "I-42m", "cell": {"a": 6.562, "c": 12.164}, "sites": [["Ag", "4d", 0, 0.5, 0.25], ["Co", "2a", 0, 0, 0], ["I", "8i", 0.2362, 0.2362, 0.1136]]}}, "values": {"formation_energy_eV_per_atom": -0.262, "energy_above_hull_meV_per_atom": 10, "band_gap_eV": 2.02, "gap_is_direct": false, "least_direct_gap_eV": 2.09, "density_g_per_cm3": 5.29, "volume_Å3_per_atom": 35.09, "magnetic_order": "antiferromagnetic", "kind_of_order_is_decided_in_this_method": true, "net_moment_μB_per_formula_unit": 0.0, "formation_energy_with_spin_orbit_eV_per_atom": -0.246, "band_gap_with_spin_orbit_eV": 1.8, "dimensions_of_bonding": 3, "is_polar": false, "nearest_neighbours_Å": {"Co–I": 2.62, "Ag–I": 2.81}, "neighbours": {"Ag": "4 I at 2.81 Å [AgI₄ tetrahedron]", "Co": "4 I at 2.62 Å [CoI₄ tetrahedron, angles 105 to 119°]", "I": "1 Co at 2.62 Å and 2 Ag at 2.81 Å"}, "lowest_mixture_of_other_formulas": [{"formula": "AgI", "space_group": "P6_3mc", "share_of_atoms": 0.571, "formation_energy_eV_per_atom": -0.269, "structure_is_from": "the Materials Project"}, {"formula": "CoI2", "space_group": "P-3m1", "share_of_atoms": 0.429, "formation_energy_eV_per_atom": -0.276, "structure_is_from": "the Materials Project"}], "energy_above_that_mixture_meV_per_atom": 10}, "notes_on_the_results": {"notes": ["Through its 4 I, Ag shares corners with 4 Ag (Ag–I–Ag 107°) and 4 Co. Through its 4 I, Co shares corners with 8 Ag.", "Occupations of the d shells' natural orbitals, out of 1 for each spin, with U = 2.3 eV on Co: Co, majority 1.00 × 5 and minority 0.99 × 2, 0.16, 0.12 × 2.", "The electrons with a U may settle in several states, and this is the lowest that a search found in this cell."]}, "run_times": {"relaxation_and_ground_state": ["Our DFT code, r²SCAN+U+rVV10 single point, 10 runs (spin-polarised): from 7 s (7 atoms, 36 k-points) to 71 s (14 atoms, 32 k-points, light settings) on 4 vCPUs, summing to 4.4 min.", "Our DFT code, r²SCAN+U+rVV10 single point (14 atoms, 32 k-points, spin-polarised, light settings): 24 s on 16 vCPUs (Intel Xeon).", "Our DFT code, r²SCAN+U+rVV10 search for the lowest filling of the orbitals, 2 runs (spin-polarised, light settings): 41 s (14 atoms, 8 k-points) and 50 s (7 atoms, 16 k-points) on 4 vCPUs (Intel Xeon).", "Our DFT code, r²SCAN+U+rVV10 relaxation (7 atoms, 36 k-points, spin-polarised, 7 steps): 51 s on 4 vCPUs (Intel Xeon).", "Our DFT code, r²SCAN+U+rVV10 relaxation, 3 runs (spin-polarised, 2 steps): from 10 s (7 atoms, 147 k-points) to 48 s (14 atoms, 72 k-points) on 16 vCPUs (Intel Xeon), summing to 74 s.", "Our DFT code, r²SCAN+U+rVV10 single point (7 atoms, 36 k-points, light settings): 26 s on 4 vCPUs (Intel Xeon).", "Our DFT code, r²SCAN+U+rVV10 single point with band energies, 3 runs (14 atoms, spin-polarised): from 10 s (18 k-points, bands at 11 k-points) to 61 s (72 k-points, bands at 32 k-points) on 16 vCPUs, summing to 1.9 min.", "Our DFT code, r²SCAN+U+rVV10+SOC single point with band energies, 2 runs (14 atoms, 18 k-points): 44 s (bands at 11 k-points) and 52 s (with a search for the band edges over many further k-points) on 16 vCPUs (Intel Xeon).", "Together these used 1.8 vCPU-hours."]}}